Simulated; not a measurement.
{"formula": "CaFeO(AsO4)", "space_group": "P2_12_12_1", "property": "altermagnetism and spin splitting", "method": {"name": "r²SCAN+U (U = 2.5 eV on Fe)", "program": "dft", "known_error": "Its classing of a given order agreed with a second analysis for all 137 antiferromagnets in our tests, and r²SCAN overstated the largest splitting by 40% in the one metal that we set against photoemission (Yang et al., arXiv:2405.12575)."}, "notes": ["The remaining notes are on the crystal's structure and ground state.", "In our tests on oxides, the gap in r²SCAN with a U missed measured ones by 0.5 eV on average, and was about as often too wide as too narrow.", "r²SCAN+U can choose the wrong magnetic order, or give one to a crystal that really has none."], "values": {"is_altermagnet": true, "largest_spin_moment_within_a_sphere_μB": 3.83, "wave_type": "d", "mean_splitting_in_the_top_1_eV_of_filled_states_eV": 0.012, "mean_splitting_in_the_bottom_1_eV_of_empty_states_eV": 0.004, "largest_splitting_in_those_filled_states_eV": 0.092, "is_clearly_below_other_sorts_of_order": true, "best_other_order_less_best_altermagnet_meV_per_magnetic_atom": 5.3}, "structure": {"cell": {"a": 5.905, "b": 7.614, "c": 8.938}, "sites": [["Ca", "4a", 0.0207, 0.1573, 0.1648], ["Fe", "4a", 0.247, 0.2601, 0.5072], ["As", "4a", 0.0218, 0.6017, 0.6943], ["O", "4a", 0.0097, 0.136, 0.4178], ["O", "4a", 0.0092, 0.9237, 0.9215], ["O", "4a", 0.099, 0.7645, 0.5785], ["O", "4a", 0.231, 0.1332, 0.7194], ["O", "4a", 0.2423, 0.577, 0.8137]], "relaxed_in": "r²SCAN+U (U = 2.5 eV on Fe)", "starting_structure": "a calculated one from the Materials Project"}, "ground_state": {"method": "r²SCAN+U", "program": "dft", "energy_above_hull_meV_per_atom": 49, "magnetic_order": "antiferromagnetic"}, "notes_on_the_results": {"notes": ["In the calculated order, spins are opposed in all of the Fe–Fe pairs at 2.96 Å. The real crystal's pattern can be another.", "It is an altermagnet, of d-wave type. No translation or inversion takes one spin's atoms to the other's, but a twofold screw rotation does. So the two spins' bands are split, with a sign that changes across two surfaces through Γ. Of the orders that were searched, the best that isn't an altermagnet lies 5.4 meV per Fe higher. That compares the best order of each sort on the structure and k-points of the search's rougher runs, and so leaves out what each gains by relaxing. The two oppose about the same shares of the near pairs of spins, so a list of orders by those shares may show them as one. An order that alternates from cell to cell is no altermagnet. For each of the 7 distinct ways to double the cell, the one that is most like this order was also run, with no atom moved from this order's own relaxed structure. The lowest of those, which alternates across the (010) planes, lies 5.3 meV per Fe higher. The energy that is given for the best other order counts the lowest of the doubled cells too.", "The splittings leave out spin–orbit coupling, and are between each band and the same band of the other spin at its k-point. A mean splitting is over a mesh of 251 k-points that is skewed to keep off the planes where symmetry allows no splitting. The largest splitting found in the top 1 eV of the filled states is 0.092 eV, between −0.83 and −0.74 eV from the valence top, at a point near k = (0.33, 0.21, 0.06). Bands are paired in order of energy, which understates a splitting where they cross. Here k is in the reciprocal axes of the conventional cell."]}, "run_times": {"this_property": ["r²SCAN+U single point with band energies (32 atoms, 120 k-points, bands at 125 k-points, spin-polarised): 2.7 min on 16 vCPUs (AMD EPYC).", "r²SCAN+U single point (32 atoms, 64 k-points, spin-polarised): 2.6 min on 4 vCPUs (Intel Xeon 6975P-C).", "r²SCAN+U single point, 7 runs (64 atoms, 32 k-points, spin-polarised): 37 to 56 s each on 16 vCPUs (AMD EPYC), summing to 5.7 min.", "Together these used 2.4 vCPU-hours."]}}